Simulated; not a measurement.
{"formula": "SiAs2", "space_group": "Pbam", "property": "band gap", "method": {"name": "HSE06, without phonons or spin–orbit coupling, but for the values that name the coupling", "program": "dft", "known_error": "In our tests on 150 semiconductors to which it gave 1 to 4 eV, HSE06 missed the measured gap by 0.3 eV on average, and was up to about 1 eV too narrow in ionic ones."}, "notes": ["HSE06's band edges were sought on its k-mesh, at points where the ground state's bands lie at or near their edges, and where its own levels pointed to a narrower gap. So a place that symmetry doesn't fix is usually taken from those bands, and is only rough.", "Coordinates of k are in the reciprocal axes of the conventional cell."], "structure": {"cell": {"a": 10.171, "b": 15.047, "c": 3.65}, "sites": [["Si", "4g", 0.0918, 0.1462, 0], ["Si", "4h", 0.1897, 0.7641, 0.5], ["As", "4g", 0.1671, 0.2942, 0], ["As", "4g", 0.2277, 0.5449, 0], ["As", "4h", 0.0472, 0.8896, 0.5], ["As", "4h", 0.0983, 0.6141, 0.5]], "relaxed_in": "r²SCAN+rVV10", "starting_structure": "a calculated one from the Materials Project"}, "values": {"band_gap_eV": 1.5, "gap_type": "indirect", "valence_top_at": "Γ", "conduction_bottom_at": "near k = (0.38, 0, 0)", "least_direct_gap_eV": 1.63, "least_direct_gap_at": "Γ", "band_gap_with_spin_orbit_eV": 1.5}, "ground_state": {"method": "r²SCAN+rVV10", "program": "dft", "energy_above_hull_meV_per_atom": 0, "band_gap_eV": 1.17, "magnetic_order": "none"}, "notes_on_the_results": {"notes": ["At their nearest, the two edges' k-points lie 0.24 Å⁻¹ apart.", "Spin–orbit coupling doesn't change the gap in r²SCAN on this structure, and so is taken not to change HSE06's."]}, "run_times": {"this_property": ["HSE06 single point with band energies (24 atoms, 32 k-points, bands at 2 k-points): 48 s on 32 vCPUs (AMD EPYC).", "r²SCAN single point (24 atoms, 20 k-points): 8 s on 16 vCPUs (AMD EPYC).", "r²SCAN single point (24 atoms, 72 k-points): 31 s on 4 vCPUs (Intel Xeon 6975P-C).", "r²SCAN single point with band energies, 3 runs (24 atoms, 20 k-points): from 23 s (bands at 15 k-points) to 31 s (bands at 7 k-points) on 4 vCPUs, summing to 84 s.", "r²SCAN+SOC single point with band energies (24 atoms, 20 k-points, with a search for the band edges over many further k-points): 30 s on 16 vCPUs (AMD EPYC).", "Together these used 43 vCPU-minutes.", "Of these, the runs added for a study of the band edges with spin–orbit coupling (methods run: r²SCAN, r²SCAN+SOC) used 18 vCPU-minutes.", "A calculation may also rest on runs that weren't added for it."]}}